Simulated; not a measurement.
{"formula": "Sr2IrPdGa4", "space_group": "Amm2", "property": "Mössbauer parameters", "of": {"nucleus": "193Ir"}, "method": {"name": "r²SCAN", "program": "dft", "known_error": "These runs use's own PAW data, which differ from the ground state's."}, "notes": ["Spin–orbit coupling is left out, which can move the gradients at and beside Ir. In our tests it moved some heavy elements' by next to nothing, and Bi's in Bi₂Se₃ by over half."], "structure": {"cell": {"a": 7.347, "b": 4.187, "c": 11.235}, "sites": [["Sr", "2a", 0, 0, 0], ["Sr", "2b", 0.5, 0, 0.1069], ["Ir", "2a", 0, 0, 0.2714], ["Pd", "2b", 0.5, 0, 0.8349], ["Ga", "4c", 0.1882, 0, 0.7268], ["Ga", "4c", 0.3039, 0, 0.3817]], "relaxed_in": "r²SCAN", "starting_structure": "a calculated one from the Open Quantum Materials Database"}, "values": {"sites": {"Ir": {"isomer_shift_mm_per_s": 0.63, "quadrupole_splitting_mm_per_s": 3.13, "Vzz_1e21_V_per_m2": 20.1, "asymmetry": 0.22, "Vzz_axis": "along c"}}}, "ground_state": {"method": "r²SCAN", "program": "dft", "energy_above_hull_meV_per_atom": 37, "magnetic_order": "none"}, "notes_on_the_results": {"notes": ["The parameters are for atoms at rest. Velocities are for the γ ray of 73 keV. The splitting has the sign of eQVzz, for the ground level's tabulated quadrupole moment Q of +751 mb (Stone, IAEA, INDC(NDS)-0833, 2021).", "By Löwdin's projections in the DFT code, Ir's d orbitals hold 8.15 electrons, and dxy + dx²−y² − (dxz + dyz)/2 − dz² is −0.13, with z along the axis of Vzz. These counts move charge from anions to cations, so they compare only between sites with like neighbours, and to about 0.03 electron. A positive imbalance makes Vzz more positive, but uneven p orbitals, which aren't counted, often outweigh it.", "The isomer shift is against Ir metal, from the density at the nucleus by a straight line that is fitted to the measured shifts of 7 sites. So few sites make the known error itself unsure, and five of them are complex ions, which we calculated in salts of our own choice."]}, "run_times": {"this_property": ["r²SCAN single point with electric field gradients (8 atoms, 2,240 k-points): 2.3 min on 4 vCPUs (Intel Xeon).", "r²SCAN single point with electric field gradients on a coarser k-mesh as a check (8 atoms, 1,080 k-points): 90 s on 4 vCPUs (Intel Xeon).", "r²SCAN single point (8 atoms, 540 k-points): 58 s on 4 vCPUs (AMD EPYC).", "Together these used 19 vCPU-minutes."]}}